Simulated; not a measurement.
{"formula": "CuGaAlO4", "space_group": "P4_122", "property": "infrared spectrum", "method": {"name": "r²SCAN, from the harmonic vibrations at Γ and the Born charges, with those charges from Berry phases, and with the electronic permittivity in HSE06", "program": "dft", "known_error": "In our tests of r²SCAN on 200 measured infrared and Raman lines of 41 crystals, half of the frequencies were within 1.6% and nine in ten within 7%, soft ones worst, but no intensity was compared with a measurement; none of those tests was on a magnet."}, "notes": ["In our tests HSE06's electronic permittivity was 5% below the measured one in MnO, and 7 to 25% below PBEsol+U's in four oxides.", "By symmetry, the optical modes are 9A1 + 10B1 + 11B2, seen in Raman spectra alone; 11A2, seen in infrared spectra alone; and 20E, seen in both Raman and infrared spectra.", "Only a few kinds of bond are examined in naming a mode's motion, so it may also stretch others.", "The lines are at their harmonic, transverse frequencies. Stability away from Γ wasn't calculated. Intensities are areas, averaged over directions and for a mole of the formula as it's written. A relative one has the largest as 100, and is null where symmetry forbids the line. Brackets give the direction of the field that is absorbed. Only the main shares of the kinetic energy are given.", "The remaining notes are on the crystal's structure and ground state.", "r²SCAN can choose the wrong magnetic order, or give one to a crystal that really has none."], "caution": "Some of these results are doubtful; see the notes after them.", "structure": {"cell": {"a": 5.679, "c": 8.469}, "sites": [["Cu", "4a", 0, 0.2426, 0], ["Ga", "4c", 0.256, 0.256, 0.375], ["Al", "4b", 0.5, 0.2455, 0], ["O", "8d", 0.0217, 0.2653, 0.7357], ["O", "8d", 0.2646, 0.4823, 0.985]], "relaxed_in": "r²SCAN", "starting_structure": "a calculated one from the Open Quantum Materials Database"}, "values": {"infrared_active_lines": 31, "strongest_line_cm-1": 643, "its_intensity_km_per_mol": 896, "total_intensity_km_per_mol": 4637, "highest_polar_longitudinal_frequency_cm-1": 802, "lines": [{"frequency_cm-1": 129, "symmetry": "A1", "relative_intensity": null, "raman_active": true, "kinetic_energy": "Cu 43%, Ga 39%"}, {"frequency_cm-1": 130, "symmetry": "B1", "relative_intensity": null, "raman_active": true, "kinetic_energy": "Cu 40%, Ga 40%, O 15%"}, {"frequency_cm-1": 138, "symmetry": "B2", "relative_intensity": null, "raman_active": true, "kinetic_energy": "Ga 35%, Cu 33%, O 29%"}, {"frequency_cm-1": 141, "symmetry": "A2 (∥ c)", "relative_intensity": 0, "raman_active": false, "kinetic_energy": "Cu 50%, O 35%"}, {"frequency_cm-1": 145, "symmetry": "E (⊥ c)", "relative_intensity": 0, "raman_active": true, "kinetic_energy": "Cu 80%"}, {"frequency_cm-1": 148, "symmetry": "B2", "relative_intensity": null, "raman_active": true, "kinetic_energy": "Cu 71%, O 18%"}, {"frequency_cm-1": 155, "symmetry": "E (⊥ c)", "relative_intensity": 1, "raman_active": true, "kinetic_energy": "Cu 54%, O 25%"}, {"frequency_cm-1": 162, "symmetry": "A2 (∥ c)", "relative_intensity": 4, "raman_active": false, "kinetic_energy": "Cu 42%, O 30%, Ga 23%"}, {"frequency_cm-1": 183, "symmetry": "A2 (∥ c)", "relative_intensity": 2, "raman_active": false, "kinetic_energy": "Ga 61%, Cu 23%"}, {"frequency_cm-1": 193, "symmetry": "B1", "relative_intensity": null, "raman_active": true, "kinetic_energy": "Ga 72%, O 19%"}, {"frequency_cm-1": 197, "symmetry": "E (⊥ c)", "relative_intensity": 1, "raman_active": true, "kinetic_energy": "Ga 54%, O 27%, Cu 18%"}, {"frequency_cm-1": 200, "symmetry": "B2", "relative_intensity": null, "raman_active": true, "kinetic_energy": "Cu 52%, Ga 30%"}, {"frequency_cm-1": 206, "symmetry": "E (⊥ c)", "relative_intensity": 2, "raman_active": true, "kinetic_energy": "Ga 85%"}, {"frequency_cm-1": 215, "symmetry": "B1", "relative_intensity": null, "raman_active": true, "kinetic_energy": "Cu 39%, Ga 31%, Al 18%"}, {"frequency_cm-1": 230, "symmetry": "E (⊥ c)", "relative_intensity": 2, "raman_active": true, "kinetic_energy": "Cu 41%, Ga 31%, O 16%"}, {"frequency_cm-1": 243, "symmetry": "A2 (∥ c)", "relative_intensity": 7, "raman_active": false, "kinetic_energy": "O 46%, Ga 34%"}, {"frequency_cm-1": 249, "symmetry": "E (⊥ c)", "relative_intensity": 1, "raman_active": true, "kinetic_energy": "O 54%, Ga 20%"}, {"frequency_cm-1": 257, "symmetry": "A1", "relative_intensity": null, "raman_active": true, "kinetic_energy": "Cu 48%, Ga 36%"}, {"frequency_cm-1": 260, "symmetry": "A2 (∥ c)", "relative_intensity": 10, "raman_active": false, "kinetic_energy": "O 54%, Ga 16%, Al 16%"}, {"frequency_cm-1": 283, "symmetry": "E (⊥ c)", "relative_intensity": 0, "raman_active": true, "kinetic_energy": "Al 46%, O 40%"}, {"frequency_cm-1": 290, "symmetry": "B2", "relative_intensity": null, "raman_active": true, "kinetic_energy": "O 76%, Ga 22%"}, {"frequency_cm-1": 298, "symmetry": "A1", "relative_intensity": null, "raman_active": true, "kinetic_energy": "O 95%"}, {"frequency_cm-1": 318, "symmetry": "B2", "relative_intensity": null, "raman_active": true, "kinetic_energy": "Al 82%", "motion": "stretches Al–O"}, {"frequency_cm-1": 326, "symmetry": "E (⊥ c)", "relative_intensity": 15, "raman_active": true, "kinetic_energy": "O 79%"}, {"frequency_cm-1": 331, "symmetry": "B1", "relative_intensity": null, "raman_active": true, "kinetic_energy": "O 71%, Ga 19%"}, {"frequency_cm-1": 331, "symmetry": "A2 (∥ c)", "relative_intensity": 95, "raman_active": false, "kinetic_energy": "Al 53%, O 43%", "motion": "stretches Al–O"}, {"frequency_cm-1": 345, "symmetry": "B2", "relative_intensity": null, "raman_active": true, "kinetic_energy": "O 96%"}, {"frequency_cm-1": 362, "symmetry": "E (⊥ c)", "relative_intensity": 5, "raman_active": true, "kinetic_energy": "O 81%"}, {"frequency_cm-1": 375, "symmetry": "A1", "relative_intensity": null, "raman_active": true, "kinetic_energy": "O 64%, Al 23%"}, {"frequency_cm-1": 391, "symmetry": "E (⊥ c)", "relative_intensity": 30, "raman_active": true, "kinetic_energy": "O 46%, Cu 27%, Al 18%"}, {"frequency_cm-1": 407, "symmetry": "B1", "relative_intensity": null, "raman_active": true, "kinetic_energy": "O 54%, Al 27%"}, {"frequency_cm-1": 413, "symmetry": "A2 (∥ c)", "relative_intensity": 2, "raman_active": false, "kinetic_energy": "O 41%, Cu 30%, Al 22%"}, {"frequency_cm-1": 436, "symmetry": "E (⊥ c)", "relative_intensity": 1, "raman_active": true, "kinetic_energy": "O 82%", "motion": "stretches Al–O"}, {"frequency_cm-1": 441, "symmetry": "A2 (∥ c)", "relative_intensity": 14, "raman_active": false, "kinetic_energy": "O 93%", "motion": "stretches Al–O"}, {"frequency_cm-1": 442, "symmetry": "B2", "relative_intensity": null, "raman_active": true, "kinetic_energy": "O 50%, Cu 29%, Al 21%"}, {"frequency_cm-1": 451, "symmetry": "A1", "relative_intensity": null, "raman_active": true, "kinetic_energy": "O 56%, Al 37%", "motion": "stretches Al–O"}, {"frequency_cm-1": 460, "symmetry": "B1", "relative_intensity": null, "raman_active": true, "kinetic_energy": "O 85%"}, {"frequency_cm-1": 465, "symmetry": "E (⊥ c)", "relative_intensity": 0, "raman_active": true, "kinetic_energy": "Al 44%, O 40%"}, {"frequency_cm-1": 489, "symmetry": "E (⊥ c)", "relative_intensity": 58, "raman_active": true, "kinetic_energy": "O 68%, Al 28%"}, {"frequency_cm-1": 499, "symmetry": "A2 (∥ c)", "relative_intensity": 17, "raman_active": false, "kinetic_energy": "O 67%, Al 24%", "motion": "stretches Ga–O and Al–O"}, {"frequency_cm-1": 508, "symmetry": "B1", "relative_intensity": null, "raman_active": true, "kinetic_energy": "O 78%"}, {"frequency_cm-1": 513, "symmetry": "B2", "relative_intensity": null, "raman_active": true, "kinetic_energy": "O 84%, Al 15%"}, {"frequency_cm-1": 536, "symmetry": "E (⊥ c)", "relative_intensity": 16, "raman_active": true, "kinetic_energy": "O 93%"}, {"frequency_cm-1": 542, "symmetry": "E (⊥ c)", "relative_intensity": 41, "raman_active": true, "kinetic_energy": "O 87%"}, {"frequency_cm-1": 551, "symmetry": "B2", "relative_intensity": null, "raman_active": true, "kinetic_energy": "O 53%, Al 43%", "motion": "stretches Al–O"}, {"frequency_cm-1": 559, "symmetry": "A1", "relative_intensity": null, "raman_active": true, "kinetic_energy": "O 95%"}, {"frequency_cm-1": 560, "symmetry": "A2 (∥ c)", "relative_intensity": 0, "raman_active": false, "kinetic_energy": "O 67%, Al 25%", "motion": "stretches Al–O and Ga–O"}, {"frequency_cm-1": 564, "symmetry": "B1", "relative_intensity": null, "raman_active": true, "kinetic_energy": "O 95%"}, {"frequency_cm-1": 566, "symmetry": "E (⊥ c)", "relative_intensity": 58, "raman_active": true, "kinetic_energy": "O 62%, Al 35%", "motion": "stretches Al–O"}, {"frequency_cm-1": 591, "symmetry": "A1", "relative_intensity": null, "raman_active": true, "kinetic_energy": "O 86%"}, {"frequency_cm-1": 610, "symmetry": "E (⊥ c)", "relative_intensity": 7, "raman_active": true, "kinetic_energy": "O 89%"}, {"frequency_cm-1": 614, "symmetry": "B1", "relative_intensity": null, "raman_active": true, "kinetic_energy": "O 79%, Al 19%", "motion": "stretches Al–O"}, {"frequency_cm-1": 619, "symmetry": "B2", "relative_intensity": null, "raman_active": true, "kinetic_energy": "O 86%", "motion": "stretches Ga–O and Al–O"}, {"frequency_cm-1": 643, "symmetry": "E (⊥ c)", "relative_intensity": 100, "raman_active": true, "kinetic_energy": "O 83%", "motion": "stretches Al–O and Ga–O"}, {"frequency_cm-1": 659, "symmetry": "A1", "relative_intensity": null, "raman_active": true, "kinetic_energy": "O 85%", "motion": "stretches Al–O"}, {"frequency_cm-1": 685, "symmetry": "A2 (∥ c)", "relative_intensity": 18, "raman_active": false, "kinetic_energy": "O 81%", "motion": "stretches Al–O and Ga–O"}, {"frequency_cm-1": 706, "symmetry": "B1", "relative_intensity": null, "raman_active": true, "kinetic_energy": "O 91%", "motion": "stretches Ga–O and Al–O"}, {"frequency_cm-1": 745, "symmetry": "E (⊥ c)", "relative_intensity": 5, "raman_active": true, "kinetic_energy": "O 89%", "motion": "stretches Ga–O"}, {"frequency_cm-1": 756, "symmetry": "E (⊥ c)", "relative_intensity": 3, "raman_active": true, "kinetic_energy": "O 90%", "motion": "stretches Ga–O and Al–O"}, {"frequency_cm-1": 763, "symmetry": "B2", "relative_intensity": null, "raman_active": true, "kinetic_energy": "O 91%", "motion": "stretches Al–O and Ga–O"}, {"frequency_cm-1": 770, "symmetry": "A1", "relative_intensity": null, "raman_active": true, "kinetic_energy": "O 97%", "motion": "stretches Ga–O and Al–O"}]}, "ground_state": {"method": "r²SCAN", "program": "dft", "energy_above_hull_meV_per_atom": 30, "magnetic_order": "antiferromagnetic"}, "notes_on_the_results": {"notes": ["The second strongest line, at 331 cm⁻¹, is 95% as strong as the strongest, so a small error could make them change places.", "The Born charges, as means over directions and each element's atoms, are 1.95 for Cu, 3.07 for Ga, 3.04 for Al and −2.01 for O. A line's dipole needn't follow from the mean Born charges, since their principal values run from −2.52 to −1.58 for O.", "The remaining notes are on the crystal's structure and ground state.", "Without a U, the gap in r²SCAN of a compound with moments on an open d shell can be several times too narrow."]}, "run_times": {"this_property": ["r²SCAN finite-difference Γ-point phonons with their ground state (56 atoms, 54 k-points, spin-polarised): 35 min on 16 vCPUs (Intel Xeon).", "r²SCAN single point with Berry-phase polarisation, 24 runs (56 atoms, 5×5×5 k-mesh, spin-polarised): 54 s to 8.2 min each on 16 vCPUs (Intel Xeon), summing to 2.0 h.", "HSE06 single point (56 atoms, 3×3×3 k-mesh, spin-polarised): 5.5 min on 16 vCPUs (Intel Xeon).", "HSE06 DFPT permittivity and Born charges with their ground state (56 atoms, 3×3×3 k-mesh, further k-points of its own for the field's response, spin-polarised): 26 min on 32 vCPUs (Intel Xeon).", "Together these used 57 vCPU-hours."]}}